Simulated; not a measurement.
{"material": "Fm-3m Cu(110) on P2₁/m Ta₂Se₃(10-1)", "family": "joints between two conductors", "design": {"substrate": "Ta2Se3", "film": "Cu", "fit": 1}, "method": "One abrupt interface between two stoichiometric slabs in vacuum, at 0 K, with the film strained to the substrate. Indices are on the axes of each space group's standard setting. Each crystal was relaxed beforehand in r²SCAN+rVV10 in VASP. The learned potential PET-MAD ranked its faces and endings, and with D3 chose the arrangement, and but for magnetic metals and some other magnets set the film's thinning and inner displacements and each slab's far face, which DFT holds as they are. r²SCAN+rVV10 in our DFT code (PAW, 480 eV, dipole correction) relaxed up to 6 Å on each side of the interface, and the same atoms of each slab alone, for up to three pairs of endings. The values are those of the pair with the highest work of separation less the cost of its two cuts, which is the potential's less what the bare slabs gain in DFT.", "check_against_measurements": {"summary": "The works were compared with published values for 30 pairs. The 6 pairs of solid elements, whose values rest on estimated surface energies, were 0.27 J/m² off (root mean square), but the 24 of a metal on a carbide, nitride or boride, mostly measured as liquid drops and then raised by 28% (the median by which the solid metals' calculated surface energies exceed their liquids' measured surface tensions), were 1.3 J/m² too high on average, and their differences hardly beat predicting none (1.15 against 1.26 J/m²). The work functions of 41 faces, nearly all of elements, were 0.31 eV off, and 0.11 eV too low on average. Works between other compounds, and the distance, are unchecked. About a fifth of the library was added after this comparison: most of its magnets, ordered alloys and semimetals, every crystal of over 24 atoms, and those with Pr, Nd or a noble gas.", "properties": {"work of separation": {"bar": "missed, with an error in a change of 1.18 J/m², against a bar of 0.45 and 1.44 for predicting no change", "least_change_taken_as_resolved": "1.45 J/m²"}, "contact potential": {"bar": "missed, with an error in a change of 0.41 eV, against a bar of 0.30 and 0.82 for predicting no change", "least_change_taken_as_resolved": "0.45 eV"}}}, "warnings": ["Nothing tests how far the two crystals would react in time, or whether this interface could be grown. Other faces, endings or oxygen contents can give very different values."], "substrate": {"formula": "Ta2Se3", "space_group": "P2_1/m", "lattice_lengths_A": [6.552, 3.415, 9.216], "face": "(10-1)", "cells_in_the_ending": 1, "outer_planes_before_relaxing": "Se₂, Se at 0.5 Å, Ta at 0.8 Å, Ta₂ at 1.8 Å", "on_the_relaxed_bare_face": "each element's outermost atom lies at a depth of 0.0 Å for Se and 1.0 Å for Ta", "bare_work_function_eV": 4.63}, "film": {"formula": "Cu", "space_group": "Fm-3m", "lattice_lengths_A": [3.569, 3.569, 3.569], "face": "(110)", "cells_in_the_ending": 1, "outer_planes_before_relaxing": "Cu, Cu at 1.3 Å, Cu at 2.5 Å", "note": "The lattice lengths are the unstrained crystal's, and the bare levels the strained film's.", "bare_work_function_eV": 4.5}, "fit": "4 cells of Cu(110) on 1 of Ta₂Se₃(10-1), with [001] along [010], in 33.8 Å² and 60 atoms; the film is strained by −1.8% and −4.3% in the plane and +3.7% along its normal", "values": {"work_of_separation_J_per_m2": 1.21, "shortest_distance_across_A": 2.4, "contact_potential_eV": -0.13}, "standard_errors": {}, "definitions": {"work_of_separation_J_per_m2": "The energy to part the interface into two relaxed slabs, with the film still strained.", "shortest_distance_across_A": "The shortest distance between an atom of the substrate and one of the film.", "contact_potential_eV": "The film's work function less the substrate's, on the bare faces that join."}, "search": ["the learned potential PET-MAD, with D3's dispersion, relaxed 32 placings, and has a work of separation of 1.55 J/m² for this one", "Ta₂Se₃ ends, before relaxing and in one cell of its face, in Se₂, Se at 0.5 Å, Ta at 0.8 Å, Ta₂ at 1.8 Å"], "other_endings": [], "bonding": "shortest distance across 2.40 Å (Cu–Se, the film's atom first); contacts within 1.17 times their covalent radii and 0.7 Å of both atoms' shortest: Cu–Se 14.8 per nm² at 2.40–2.81 Å, Cu–Ta 3.0 per nm² at 3.00 Å", "structure": {"cell_A": [[3.415, 0.0, 0.0], [0.0, 9.912, 0.0], [0.0, 0.0, 36.0]], "symbols": "Se Se Se Ta Ta Ta Ta Se Se Se Se Se Se Ta Ta Ta Ta Se Se Se Cu Cu Cu Cu Cu Cu Cu Cu Cu Cu Cu Cu Cu Cu Cu Cu Cu Cu Cu Cu Cu Cu Cu Cu Cu Cu Cu Cu Cu Cu Cu Cu Cu Cu Cu Cu Cu Cu Cu Cu", "substrate_atoms": 20, "positions_from_the_learned_potential_A": [[0.86, 9.64, 6.64], [2.57, 6.41, 6.51], [0.86, 3.42, 6.93], [2.57, 1.59, 7.46], [2.56, 8.29, 8.22], [0.86, 5.81, 8.33], [0.86, 2.62, 9.47], [2.57, 0.7, 9.8], [0.86, 7.7, 10.01], [2.57, 4.6, 10.11], [0.84, 2.51, 12.44], [2.55, 9.24, 12.47], [0.86, 6.35, 12.88], [2.57, 4.47, 13.2], [2.54, 1.23, 14.15], [0.84, 8.72, 14.26], [0.84, 5.45, 15.3], [2.52, 3.53, 15.62], [0.82, 0.66, 15.99], [2.58, 7.46, 15.92], [1.68, 0.24, 29.49], [3.38, 8.92, 28.28], [1.68, 0.25, 26.96], [3.39, 8.92, 25.68], [1.68, 0.24, 24.39], [3.38, 8.91, 23.11], [1.68, 0.24, 21.84], [3.39, 8.9, 20.54], [1.68, 0.22, 19.29], [3.38, 8.9, 17.98], [1.68, 2.72, 29.49], [3.38, 1.48, 28.28], [1.68, 2.72, 26.96], [3.39, 1.48, 25.68], [1.68, 2.72, 24.39], [3.38, 1.49, 23.11], [1.68, 2.73, 21.82], [3.38, 1.49, 20.55], [1.69, 2.73, 19.24], [3.4, 1.48, 18.07], [1.68, 5.2, 29.49], [3.38, 3.96, 28.28], [1.68, 5.2, 26.96], [3.39, 3.96, 25.68], [1.68, 5.2, 24.39], [3.39, 3.96, 23.09], [1.68, 5.19, 21.8], [3.38, 3.96, 20.49], [1.67, 5.19, 19.18], [0.01, 3.97, 17.87], [1.68, 7.68, 29.49], [3.38, 6.44, 28.28], [1.68, 7.68, 26.96], [3.39, 6.44, 25.68], [1.68, 7.68, 24.39], [3.39, 6.43, 23.1], [1.68, 7.67, 21.83], [3.38, 6.42, 20.51], [1.68, 7.67, 19.27], [3.4, 6.41, 17.95]], "relaxed_positions_A": [[0.86, 9.64, 6.64], [2.57, 6.41, 6.51], [0.86, 3.42, 6.93], [2.57, 1.59, 7.46], [2.56, 8.29, 8.22], [0.86, 5.81, 8.33], [0.86, 2.62, 9.47], [2.57, 0.7, 9.8], [0.86, 7.7, 10.01], [2.57, 4.6, 10.11], [0.86, 2.53, 12.43], [2.57, 9.26, 12.5], [0.88, 6.35, 12.86], [2.59, 4.49, 13.21], [2.57, 1.26, 14.16], [0.86, 8.7, 14.3], [0.86, 5.46, 15.28], [2.54, 3.56, 15.66], [0.83, 0.67, 16.0], [2.6, 7.44, 15.94], [1.66, 0.21, 29.59], [3.37, 8.89, 28.38], [1.67, 0.21, 27.06], [3.37, 8.89, 25.78], [1.67, 0.21, 24.49], [3.37, 8.88, 23.18], [1.67, 0.21, 21.9], [3.38, 8.87, 20.6], [1.68, 0.18, 19.33], [3.37, 8.85, 18.03], [1.66, 2.69, 29.59], [3.37, 1.45, 28.38], [1.67, 2.69, 27.06], [3.37, 1.45, 25.78], [1.67, 2.69, 24.49], [3.37, 1.45, 23.19], [1.67, 2.7, 21.89], [3.38, 1.45, 20.61], [1.69, 2.7, 19.28], [3.4, 1.42, 18.11], [1.66, 5.17, 29.59], [3.37, 3.93, 28.38], [1.67, 5.17, 27.06], [3.37, 3.93, 25.78], [1.67, 5.17, 24.49], [3.37, 3.93, 23.18], [1.67, 5.16, 21.87], [3.38, 3.93, 20.56], [1.65, 5.15, 19.23], [-0.01, 3.92, 17.93], [1.66, 7.65, 29.59], [3.37, 6.41, 28.38], [1.67, 7.65, 27.06], [3.37, 6.41, 25.78], [1.67, 7.65, 24.49], [3.38, 6.4, 23.18], [1.67, 7.64, 21.9], [3.37, 6.39, 20.58], [1.67, 7.62, 19.31], [3.38, 6.37, 17.99]], "largest_force_eV_per_A": 0.037}, "run_times": ["structure search with the learned potential PET-MAD and D3 (60 atoms): 97 s on 16 vCPUs (Intel Xeon).", "r²SCAN+rVV10 relaxation of a slab in our DFT code, 3 runs (20 to 60 atoms): 81 to 148 s each on 16 vCPUs (AMD EPYC, Intel Xeon).", "r²SCAN+rVV10 single point of a slab in our DFT code, 3 runs (20 to 60 atoms): 24 to 162 s each on 16 vCPUs (Intel Xeon)."]}